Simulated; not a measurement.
{"fragment": "ScCpCl", "formula": "ScC5H5Cl", "abbreviations": {"Cp": "cyclopentadienyl, C5H5"}, "face": "ScSi(010)", "about": "Part of a network of reactions for the thermal atomic layer deposition of ScSi on itself. The slab was cut from the crystal at rev-vdW-DF2's lattice (a = 3.975, b = 9.870, c = 3.658 Å), and is 7.6 Å thick, with its lowest 50% of atoms held and Sc and Si outermost. In rev-vdW-DF2 it had the lowest surface energy of 26 endings of 9 low-index faces that aren't polar, each in its smallest cell, at chemical potentials midway between those of the film's equilibria with its two neighbouring solids. In rev-vdW-DF2's tests of this slab with Cl, CO and an adatom, a finer k-mesh than the energies' moved an energy of adsorption by up to 0.01 eV (0.6%), a wider cell (where the site was the same) by 0.007 eV (0.3%), and more held layers by 0.02 eV (1.1%), where the percentages are of those energies' mean size. Its low work function can bring the program's warning of density in the vacuum, but 7.5 Å more vacuum moved the energies of HN(CH₃)₂, CH₃ and Br by at most 0.001 eV (0.1% of their binding).", "method": "Plane-wave PAW DFT. rev-vdW-DF2 made the structures and vibrations, from starts that learned potentials proposed, and r²SCAN+rVV10, optB88-vdW and RPBE are single points on those structures. optB88-vdW is close kin to rev-vdW-DF2, so their agreement shows little, and RPBE has no dispersion, so it binds large fragments too weakly. A star marks what is adsorbed. Each fragment is alone in its cell on a clean face, where a film that grows is crowded and rough. Energies are electronic, with no zero-point energy unless they say so. The slab is Sc32Si32, with its lowest 32 atoms held, in a cell of 1.16 nm² by 25 Å, with a dipole correction. Its k-mesh is 2×2 shifted for structures and 3×3 for energies, which are extrapolated from a Gaussian smearing of 0.2 eV. Each energy had a search for lower electronic states. rev-vdW-DF2's also tested for a magnet, and the other methods have spin only where it found one. Free molecules and solids were relaxed in rev-vdW-DF2 too, in cells and meshes of their own, and each method has one cutoff for them and the slab. Atoms count as bonded within 1.22 times the sum of their covalent radii plus 0.1 Å, and hollows of different stacking aren't told apart. Wavenumbers are with the slab held still, so by the reduced mass the stretch of a bond to one of its atoms is too low, by up to about half where that atom is much the lighter.", "search": "The learned potential PET-MAD relaxed 112 starts, which were made by docking it at random sites. It then tried 96 changes to the lowest. Another learned potential relaxed 144 more starts. DFT relaxed 5 of the proposed structures.", "known_errors": ["Against 9 binding energies of H, O and small molecules on Ru, Rh and Ir, derived from measurements, the mean absolute error was 0.33 eV (29% of the mean size) in rev-vdW-DF2, 0.49 (43%) in r²SCAN+rVV10, 0.33 (29%) in optB88-vdW and 0.29 (25%) in RPBE. In rev-vdW-DF2, all of them were too strong. RPBE's error is mostly that of NH₃ and two alkanes, which it binds too weakly or not at all. In rev-vdW-DF2, 7 differences between them of over 0.2 eV (0.61 on average) were 25% off, and 100% had the right sign. So rev-vdW-DF2 missed our pass mark (0.2 eV and 25%, with differences under 50% off and 85% right in sign). Trends between faces are barely tested. No measured case had a halogen, a precursor or a large ligand, or was on Mo or a compound.", "In all 26 whole reactions that were checked against tabulated enthalpies (of metal halides, carbonyls and RuO₄), all four methods put the way from the gaseous precursor to the film too far uphill, by a mean 1.6 to 1.9 eV a molecule (47% to 57% of the mean size). Their spread doesn't show this error, and how it's shared among the steps is unknown.", "A random 75 early fragments were searched again, about three times as hard and from another seed. In rev-vdW-DF2 that found a state over 0.1 eV lower (3% of a mean formation energy) in 6 of them, by at most 0.8 eV. The larger ones among them had had about 50 to 65 starts on PET-MAD, where later ones have 112."], "formation_energy_eV": {"reaction": "Sc(solid) + 5 CH4(g) + HCl(g) → ScCpCl* + 8 H2(g)", "rev-vdW-DF2": 1.2, "r²SCAN+rVV10": 1.59, "optB88-vdW": 0.99, "RPBE": 2.91, "range": "1.92 eV, 115% of their mean size (0.60 eV without RPBE)", "signs": "agree"}, "in_rev-vdW-DF2": {"bonded": "Sc to 4 Sc and 1 Si; C to 1 Sc (×2); H to 1 Sc; Cl to 1 Sc", "bonds_to_the_slab_Å": {"Sc1–Si(s)": [2.61], "Sc1–Sc(s)": [3.32, 3.4, 3.42, 3.45], "C4–Sc(s)": [2.78], "C6–Sc(s)": [2.7], "H7–Sc(s)": [2.26], "Cl12–Sc(s)": [2.54]}, "own_bonds_Å": {"Sc1–C2": 2.47, "Sc1–C4": 2.42, "C2–C4": 1.43, "Sc1–C6": 2.43, "C4–C6": 1.45, "Sc1–C8": 2.46, "C6–C8": 1.43, "Sc1–C10": 2.48, "C2–C10": 1.41, "C8–C10": 1.42, "Sc1–Cl12": 2.48}, "bader_charge_e": -0.32, "bader_charges_e": {"Sc1": 1.32, "C2": -0.13, "C4": -0.28, "C6": -0.28, "C8": -0.16, "C10": -0.13, "Cl12": -0.77}, "work_function_eV": {"clean": 2.93, "with_it": 3.19}, "d_band_centre_of_the_bonded_atoms_when_clean_eV": 1.38, "moment_of_the_cell_μB": 0.94, "largest_move_of_a_slab_atom_Å": 0.12, "wavenumbers_cm-1": "56 59 69 96 107 116 162 183 235 274 301 330 584 594 752 770 786 818 845 880 913 931 984 1027 1048 1090 1199 1296 1349 1390 1399 2863 2897 3117 3130 3138", "poses_and_their_eV_above_it_on_the_structures_mesh": [["Sc to 4 Sc and 1 Si; C to 1 Sc (×2); H to 1 Sc; Cl to 1 Sc", 0.0], ["Sc to 4 Sc and 1 Si; C to 1 Sc (×2); H to 1 Sc (×2); Cl to 1 Sc", 0.03], ["Sc to 4 Sc and 1 Si; C to 1 Sc; H to 1 Sc; Cl to 1 Sc", 0.05]], "structure_Å": "Sc1 0.00 0.00 2.15; C2 0.42 -1.81 3.77; H3 -0.41 -2.43 4.09; C4 1.23 -2.04 2.62; H5 1.37 -3.01 2.12; C6 2.20 -0.96 2.55; H7 3.17 -1.07 2.03; C8 1.95 -0.09 3.65; H9 2.51 0.81 3.89; C10 0.86 -0.61 4.39; H11 0.40 -0.15 5.27; Cl12 -2.43 0.04 2.65; Si(s) 0.08 -0.03 -0.46; Sc(s) -0.12 2.66 0.04; Sc(s) 2.75 -0.04 0.07; Sc(s) -2.63 -0.04 0.12; Sc(s) 0.32 -2.70 0.07"}, "run_times": ["a search for a fragment's poses with the learned potential PET-MAD (76 atoms): 653 s on 16 vCPUs (Intel Xeon).", "relaxations with a learned potential, and not DFT (76 atoms): 33 s on one shared H100.", "rev-vdW-DF2 relaxation of a slab, 6 runs (64 to 76 atoms): 66 to 1,368 s each on 16 vCPUs (AMD EPYC, Intel Xeon).", "rev-vdW-DF2 single point on a slab, with a search for lower electronic states, 4 runs (64 to 76 atoms): 26 to 319 s each on 16 vCPUs (AMD EPYC, Intel Xeon).", "r²SCAN+rVV10 single point on a slab, with a search for lower electronic states, 2 runs (64 to 76 atoms): 99 to 311 s each on 16 vCPUs (AMD EPYC).", "optB88-vdW single point on a slab, with a search for lower electronic states, 2 runs (64 to 76 atoms): 34 to 316 s each on 16 vCPUs (AMD EPYC).", "RPBE single point on a slab, with a search for lower electronic states, 2 runs (64 to 76 atoms): 48 to 467 s each on 16 vCPUs (Intel Xeon).", "rev-vdW-DF2 force constants of an adsorbate by finite differences in the DFT code, 2 runs (76 atoms): 751 to 934 s each on 16 vCPUs (AMD EPYC)."]}